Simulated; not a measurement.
{"formula": "Ca4Bi2O9", "space_group": "P2_1/c", "property": "relaxed structure and formation energy", "method": {"name": "r²SCAN", "program": "dft", "known_error": "On oxides and halides in our tests, it missed measured formation enthalpies by 0.07 eV per atom and volumes by 1% on average. Its competing phases and elements may have used any of our builds. Put on one zero, their energies agreed within 0.13 meV per atom in nine of ten, but about one magnetic run in fifty ended in another state."}, "notes": ["A learned potential took the relaxation's first steps, and DFT finished it. No distortion of lower symmetry was looked for, except any that an order of spins or orbitals brings, so the crystal may be unstable against one.", "The values with spin–orbit coupling rest on a further run, with no atom moved. All the others leave it out. In our tests on four compounds of Pb, formation energies lay 0.12 eV per atom below measured enthalpies on average without the coupling, and 0.03 below with it.", "The hull is built from a list of measured and predicted phases of these elements, in the same method. Most of those were relaxed by a learned potential and then loosely by DFT, which in a few left the potential's cell as it was.", "Without spin–orbit coupling, which lowers free atoms of Tl, Pb, Bi and Po, the cohesive energy is too high.", "A label such as Ca1 counts that element's sites, in the structure's order.", "The formation energy is relative to fcc Ca, rhombohedral Bi and O₂ molecules.", "The gap in r²SCAN is typically 20 to 30% too narrow, by our tests."], "values": {"formation_energy_eV_per_atom": -2.258, "energy_above_hull_meV_per_atom": 0, "cohesive_energy_eV_per_atom": 4.82, "band_gap_eV": 1.58, "gap_is_direct": false, "least_direct_gap_eV": 1.65, "density_g_per_cm3": 5.83, "volume_Å3_per_atom": 13.71, "magnetic_order": "none", "formation_energy_with_spin_orbit_eV_per_atom": -2.197, "band_gap_with_spin_orbit_eV": 1.61, "least_direct_gap_with_spin_orbit_eV": 1.68, "dimensions_of_bonding": 3, "is_polar": false, "nearest_neighbours_Å": {"Bi–O": 2.05, "Ca–O": 2.25}, "neighbours": {"Ca1 and Ca3": "7 O at 2.29 to 2.72 Å [1 more O at 3.21 to 3.26 Å]", "Ca2": "6 O at 2.25 to 2.34 Å [CaO₆ octahedron, angles 82 to 101°]", "Ca4": "8 O at 2.33 to 3.04 Å [2 more O at 3.63 to 3.66 Å]", "Bi1, Bi2 and Bi3": "6 O at 2.05 to 2.24 Å [BiO₆ octahedron, angles 82 to 97°]", "O1, O3 and O4": "1 Bi at 2.05 to 2.06 Å and 4 Ca (2 at 2.25 to 2.36 and 2 at 2.64 to 2.88 Å)", "O2 and O7": "1 Bi at 2.05 to 2.07 Å and 3 Ca at 2.29 to 2.42 Å", "O5": "1 Bi at 2.07 Å and 4 Ca (2 at 2.28 to 2.32, 1 at 2.61 and 1 at 3.04 Å)", "O6, O8 and O9": "2 Bi at 2.12 to 2.24 Å and 2 Ca at 2.38 to 2.68 Å"}, "shortest_distances_of_other_pairs_Å": {"Ca–Ca": 3.2, "Ca–Bi": 3.24}, "lowest_mixture_of_other_formulas": [{"formula": "Ca5Bi3O12", "space_group": "P-62m", "share_of_atoms": 0.889, "formation_energy_eV_per_atom": -2.191, "structure_is_by_analogy": true}, {"formula": "CaO2", "space_group": "C2/c", "share_of_atoms": 0.067, "formation_energy_eV_per_atom": -2.161, "structure_is_from": "OQMD"}, {"formula": "CaO", "space_group": "Fm-3m", "share_of_atoms": 0.044, "formation_energy_eV_per_atom": -3.219, "structure_is_from": "the Materials Project"}], "energy_above_that_mixture_meV_per_atom": -24}, "structure": {"cell": {"a": 8.156, "b": 5.914, "c": 18.816, "beta": 115}, "sites": [["Ca", "4e", 0.0617, 0.0606, 0.8251], ["Ca", "4e", 0.1614, 0.5005, 0.1686], ["Ca", "4e", 0.2386, 0.5554, 0.0077], ["Ca", "4e", 0.4057, 0.057, 0.1671], ["Bi", "2a", 0, 0, 0], ["Bi", "2b", 0.5, 0, 0], ["Bi", "4e", 0.3323, 0.5073, 0.8366], ["O", "4e", 0.0989, 0.1992, 0.556], ["O", "4e", 0.1502, 0.0676, 0.3818], ["O", "4e", 0.1519, 0.6695, 0.6023], ["O", "4e", 0.1852, 0.1852, 0.2388], ["O", "4e", 0.2025, 0.7029, 0.2782], ["O", "4e", 0.2166, 0.5561, 0.4579], ["O", "4e", 0.465, 0.0535, 0.7008], ["O", "4e", 0.4865, 0.2059, 0.9041], ["O", "4e", 0.4837, 0.2104, 0.563]], "relaxed_in": "r²SCAN", "before_relaxation": {"source": "a guess, made by putting other elements into another crystal's structure, and relaxing or resizing it with learned potentials", "space_group": "P2_1/c", "cell": {"a": 8.168, "b": 5.914, "c": 18.859, "beta": 115.1}, "sites": [["Ca", "4e", 0.0621, 0.0617, 0.825], ["Ca", "4e", 0.1618, 0.5001, 0.1676], ["Ca", "4e", 0.2408, 0.5561, 0.0078], ["Ca", "4e", 0.4098, 0.056, 0.168], ["Bi", "2a", 0, 0, 0], ["Bi", "2b", 0.5, 0, 0], ["Bi", "4e", 0.3304, 0.5077, 0.8363], ["O", "4e", 0.0983, 0.1974, 0.5549], ["O", "4e", 0.1491, 0.0666, 0.3817], ["O", "4e", 0.1542, 0.6678, 0.6025], ["O", "4e", 0.1848, 0.1865, 0.2386], ["O", "4e", 0.2019, 0.7023, 0.2772], ["O", "4e", 0.2173, 0.5552, 0.4581], ["O", "4e", 0.4654, 0.0533, 0.7001], ["O", "4e", 0.4842, 0.2055, 0.9039], ["O", "4e", 0.4861, 0.2104, 0.5632]]}}, "notes_on_the_results": {"notes": ["Through its 6 to 8 O, each Ca shares faces with 0 to 2 Ca and 0 to 1 Bi, edges with 4 to 5 Ca and 0 to 3 Bi, and corners with 2 to 7 Ca and 1 to 6 Bi. Through its 6 O, Bi1 shares faces with 2 Ca, edges with 4 Ca, and corners with 6 Ca and 2 Bi (Bi–O–Bi 138°). Through its 6 O, Bi2 shares edges with 4 Ca, and corners with 4 Ca and 6 Bi (Bi–O–Bi 138°). Through its 6 O, Bi3 shares a face with 1 Ca, edges with 4 Ca, and corners with 7 Ca and 2 Bi (Bi–O–Bi 138°).", "Another structure of this formula, one from Alexandria in space group P-3c1, lies 7 meV per atom above the crystal.", "The relaxed crystal is itself among the listed phases, one built by analogy with a form of Ca₄Nb₂O₉.", "No moments survive from a start with parallel spins.", "The band gap is indirect, from the zone-boundary point k = (0.5, 0, 0) to Γ. The least direct gap lies at Γ. Here k is in the reciprocal axes of the conventional cell."]}, "run_times": {"relaxation_and_ground_state": ["The learned potential PET-MAD, first guess at the structure, which DFT may not use (60 atoms): 14 s on 4 vCPUs (AMD EPYC).", "r²SCAN single point, 2 runs (60 atoms): 21 s (12 k-points, spin-polarised) and 60 s (60 k-points) on 16 vCPUs.", "r²SCAN single point (60 atoms, 8 k-points): 29 s on 4 vCPUs (AMD EPYC).", "r²SCAN relaxation (60 atoms, 12 k-points, 5 steps): 22 s on 16 vCPUs (AMD EPYC).", "r²SCAN single point with band energies, 3 runs (60 atoms, 12 k-points): from 23 s (bands at 17 k-points) to 34 s (bands at 38 k-points) on 16 vCPUs (AMD EPYC), summing to 88 s.", "r²SCAN+SOC single point with band energies (60 atoms, 8 k-points, bands at 13 k-points): 66 s on 16 vCPUs (AMD EPYC).", "Together these used 71 vCPU-minutes."]}}